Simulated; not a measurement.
{"formula": "BiVO4", "space_group": "I4_1/amd", "property": "relaxed structure and ground state", "method": {"name": "PBE0", "program": "dft", "in_general": "The crystal is relaxed with density functional theory in a plane-wave PAW code, using PBE0, a hybrid functional with a quarter of exact exchange, with spin. DFT starts from a learned potential's guess (PET-MAD or PET-OMat) where that lies near the starting structure, and from the starting structure too where the guess goes far. A few collinear magnetic orders are tried wherever a moment survives, and the relaxation keeps the starting symmetry unless such an order lowers it. All this is at 0 K, for perfectly ordered crystals, without zero-point energy, spin–orbit coupling, a Hubbard U or long-range dispersion forces. Here r²SCAN relaxes each crystal first and searches its magnetic orders. PBE0 then relaxes it again on a coarser k-mesh, and its energy is corrected to the usual mesh by the change that r²SCAN shows between the two. In HSE06, where we tested it, that leaves an error of about 2 meV per atom in an insulator, and up to 20 in a metal. Where both functionals give a crystal no moments and a gap of over 0.15 eV, and r²SCAN shows that the coarser mesh displaces its structure, that is corrected in the same way.", "caveats": ["Here k is in the reciprocal axes of the conventional cell. PBE0 is meant for wide gaps. In our tests, those that it put under 5 eV were 0.5 eV too wide on average, though ZnO's and AgCl's were a little too narrow.", "Spin–orbit coupling, which is left out, may narrow this gap. In our tests on 266 insulators with bismuth, pooled over methods from PBE and r²SCAN to hybrids and G₀W₀, it took 0.45 eV off the gap in the median, and up to 1.7."]}, "values": {"volume_Å3_per_atom": 14.27, "density_g_per_cm3": 6.28, "band_gap_eV": 4.58, "least_direct_gap_eV": 4.58, "magnetic_order": "none"}, "structure": {"origin_choice": 2, "cell": {"a": 7.31, "c": 6.41}, "sites": [["Bi", "4a", 0, 0.75, 0.125], ["V", "4b", 0, 0.25, 0.375], ["O", "16h", 0, 0.0703, 0.2065]], "relaxed_in": "PBE0", "starting_structure": "a measured one from the Crystallography Open Database", "before_relaxation": {"space_group": "I4_1/amd", "origin_choice": 2, "cell": {"a": 7.303, "c": 6.584}, "sites": [["Bi", "4a", 0, 0.75, 0.125], ["V", "4b", 0, 0.25, 0.375], ["O", "16h", 0, 0.072, 0.208]]}}, "measured": ["Measured at an unlisted temperature: a = 7.303 Å and c = 6.584 Å (Neues Jahrbuch für Mineralogie, Monatshefte, page 151, 1981; COD 9011741). The relaxed volume is 2.5% smaller. In the measured cell, the relaxed fractional coordinates put every atom within 0.02 Å of its measured place."], "notes_on_the_results": {"notes": ["Relaxed BiVO₄: space group I4_1/amd, 12 atoms in the primitive cell, 14.27 Å³ per atom, 6.28 g/cm³", "Neighbours: Bi has 8 O (4 at 2.40 and 4 at 2.50 Å) [distorted BiO₈ triangular dodecahedron]. V has 4 O at 1.70 Å [VO₄ tetrahedron, angles 101 to 114°]. O has 1 V at 1.70 Å and 2 Bi at 2.40 and 2.50 Å. The shortest Bi–V distance is 3.20 Å, Bi–Bi 3.99 Å and V–V 3.99 Å.", "Formation energy: −1.993 eV per atom, from rhombohedral Bi (space group R-3m), bcc V (space group Im-3m) and O₂ molecules.", "Magnetism: no moments.", "r²SCAN had relaxed the crystal to 14.32 Å³ per atom.", "Band gap (PBE0): 4.58 eV, direct, at a point near k = (0.02, 0, 0.66). The conduction bands are as low at a point near k = (0.09, 0.09, 0.63), to within 0.01 eV. Spin–orbit coupling, which is left out, may narrow this gap. In our tests on 266 insulators with bismuth, pooled over methods from PBE and r²SCAN to hybrids and G₀W₀, it took 0.45 eV off the gap in the median, and up to 1.7. On this structure r²SCAN's gap is 2.99 eV, and direct. Here k is in the reciprocal axes of the conventional cell. PBE0 is meant for wide gaps. In our tests, those that it put under 5 eV were 0.5 eV too wide on average, though ZnO's and AgCl's were a little too narrow."]}, "run_times": {"this_calculation": ["r²SCAN single point, 4 runs (12 atoms): from 4 s (4×4×4 k-mesh, spin-polarised) to 7 s (6×6×6 k-mesh) on 4 vCPUs, summing to 22 s.", "r²SCAN relaxation (12 atoms, 4×4×4 k-mesh, 7 steps): 8 s on 4 vCPUs (AMD EPYC).", "PBE0 relaxation (12 atoms, 3×3×3 k-mesh, 6 steps): 49 s on 16 vCPUs (Intel Xeon).", "r²SCAN single point with band energies, 3 runs (12 atoms, 4×4×4 k-mesh): from 6 s (bands at 17 k-points) to 14 s (bands at 61 k-points) on 4 vCPUs, summing to 28 s.", "PBE0 single point with band energies (12 atoms, 4×4×4 k-mesh, bands at 3 k-points): 22 s on 16 vCPUs (AMD EPYC).", "Together these used 23 vCPU-minutes."]}}